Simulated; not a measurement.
{"formula": "FeCuZn", "space_group": "Pbcm", "property": "magnetic ground state among collinear orders", "method": {"name": "r²SCAN", "program": "dft", "known_error": "On metals of V to Ni other than oxides and halides in our tests, it told rightly whether a magnet has a net moment or is an antiferromagnet in 82 of 96, made strong magnets' net moments 14% too large on average, and gave moments to 13 of 22 that have no magnetic order. Its competing phases and elements may have used any of our builds. Put on one zero, their energies agreed within 0.13 meV per atom in nine of ten, but about one magnetic run in fifty ended in another state."}, "notes": ["The moments are spins alone, and a site's is that within a sphere whose radius is about 0.4 of its atom's shortest bond.", "r²SCAN puts the magnetic metals Cr, Fe and Co too low in energy beside many of their compounds, so one that has been made can seem unstable, most of all where that element is among its competing phases.", "Plain r²SCAN's moments in the antiferromagnetic metals that we tested were about right where the measured ones are large, but 1 to 2 μB too high where those are about 2 μB or less. Plain r²SCAN also gives moments, small or large, to many metals that have no magnetic order."], "caution": "Some of these results are doubtful; see the notes after them.", "structure": {"cell": {"a": 8.044, "b": 4.332, "c": 4.223}, "sites": [["Fe", "4d", 0.0748, 0.0645, 0.25], ["Cu", "4d", 0.4183, 0.0716, 0.25], ["Zn", "4d", 0.256, 0.5642, 0.25]], "relaxed_in": "r²SCAN", "starting_structure": "a calculated one from the Alexandria database"}, "values": {"magnetic_order": "antiferromagnetic", "kind_of_order_is_decided_in_this_method": true, "net_moment_μB_per_formula_unit": 0.0, "site_moments_μB": {"Fe": [2.79, -2.79], "Zn": [0.03, -0.03]}, "list_of_orders": [{"order": "the ground state's order (spins opposed in none of the Fe–Fe pairs at 2.49 Å, none at 2.52 Å and all at 7.09 Å)", "energy_meV_per_magnetic_atom": -16.8}, {"order": "parallel spins", "energy_meV_per_magnetic_atom": 0}, {"order": "spins opposed in none of the Fe–Fe pairs at 2.49 Å, half at 2.52 Å and 3/4 at 7.09 Å", "energy_meV_per_magnetic_atom": 115}, {"order": "spins opposed in half of the Fe–Fe pairs at 2.49 Å, none at 2.52 Å and 3/4 at 7.09 Å", "energy_meV_per_magnetic_atom": 117}, {"order": "spins opposed in all of the Fe–Fe pairs at 2.49 Å, none at 2.52 Å and half at 7.09 Å", "energy_meV_per_magnetic_atom": 264}]}, "ground_state": {"method": "r²SCAN", "program": "dft", "energy_above_hull_meV_per_atom": 66}, "notes_on_the_results": {"notes": ["By their coarse meshes of k-points, the list's energies can be several meV off.", "Spins are parallel out to 6.90 Å, and opposed in all of the Fe–Fe pairs at 7.18 Å and in none at 7.37 Å. The spins form (100) layers 1.2 to 6.8 Å apart, two up and two down.", "This is the lowest state found from 18 collinear starts. The list's distances and energies, per Fe, are from rougher runs with fewer k-points, on the structure relaxed from parallel spins. With the two compared states relaxed and with the full k-points, this state lies 17.0 meV per Fe below parallel spins. The list leaves out further states, from +138 up."]}}